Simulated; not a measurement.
{"formula": "SrLaAuTe3", "space_group": "Pnma", "property": "electric field gradients and quadrupole couplings", "method": {"name": "r²SCAN+rVV10", "program": "dft", "known_error": "These runs use's own PAW data, which differ from the ground state's."}, "notes": ["The gradients are for atoms at rest. Vzz is the tensor's principal value of largest size. A coupling is the size of eQVzz/h, for the isotope's tabulated quadrupole moment Q (Stone, IAEA, INDC(NDS)-0833, 2021). A site's number counts its element's sites in the structure's order.", "Spin–orbit coupling is left out, which can move the gradients at and beside Au and Te. In our tests it moved some heavy elements' by next to nothing, and Bi's in Bi₂Se₃ by over half.", "The remaining notes are on the crystal's structure and ground state.", "Without spin–orbit coupling, a narrow gap in r²SCAN+rVV10 of a compound of Sb, Te, Hg or Tl can be too wide as well as too narrow.", "With spin–orbit coupling a gap in r²SCAN+rVV10 is usually too narrow, so it needn't be nearer the real one than the gap without."], "caution": "Some of these results are doubtful; see the notes after them.", "values": {"sites": {"Sr": {"Vzz_1e21_V_per_m2": -1.98, "asymmetry": 0.65, "isotope": "87Sr", "quadrupole_coupling_size_MHz": 14.6, "highest_NQR_line_MHz": 2.34}, "La": {"Vzz_1e21_V_per_m2": 1.96, "asymmetry": 1.0, "isotope": "139La", "quadrupole_coupling_size_MHz": 9.75, "highest_NQR_line_MHz": 1.87}, "Au": {"Vzz_1e21_V_per_m2": -6.92, "asymmetry": 0.35, "Vzz_axis": "towards a neighbouring Te", "isotope": "197Au", "quadrupole_coupling_size_MHz": 91.6, "highest_NQR_line_MHz": 46.7}, "Te1": {"Vzz_1e21_V_per_m2": 32.4, "asymmetry": 0.02}, "Te2": {"Vzz_1e21_V_per_m2": -23.3, "asymmetry": 0.51}, "Te3": {"Vzz_1e21_V_per_m2": 23.5, "asymmetry": 0.0}}}, "structure": {"cell": {"a": 11.733, "b": 4.452, "c": 14.773}, "sites": [["Sr", "4c", 0.2255, 0.25, 0.0085], ["La", "4c", 0.4796, 0.25, 0.245], ["Au", "4c", 0.2572, 0.25, 0.7206], ["Te", "4c", 0.084, 0.25, 0.5965], ["Te", "4c", 0.2326, 0.25, 0.339], ["Te", "4c", 0.4504, 0.25, 0.6071]], "relaxed_in": "r²SCAN+rVV10", "starting_structure": "a calculated one from the Open Quantum Materials Database"}, "ground_state": {"method": "r²SCAN+rVV10", "program": "dft", "energy_above_hull_meV_per_atom": 44, "magnetic_order": "none"}, "notes_on_the_results": {"notes": ["By Löwdin's projections in the DFT code, Au's d orbitals hold 9.76 electrons, and dxy + dx²−y² − (dxz + dyz)/2 − dz² is +0.02, with z along the axis of Vzz. These counts move charge from anions to cations, so they compare only between sites with like neighbours, and to about 0.03 electron. A positive imbalance makes Vzz more positive, but uneven p orbitals, which aren't counted, often outweigh it.", "The gradient at Au is less sure than the known error says. Those of linear gold(I) were 11 to 38% too small, and those of square-planar gold(III) up to 1.9 mm/s off, most of all where the measured one is near zero.", "Where the asymmetry is near 1, Vzz's sign and axis say little.", "The remaining notes are on the crystal's structure and ground state.", "The ground state's band edges weren't searched for again with spin–orbit coupling, so its gap with that may be too wide."]}, "run_times": {"this_property": ["r²SCAN+rVV10 single point with electric field gradients (24 atoms, 60 k-points): 57 s on 4 vCPUs (Intel Xeon).", "r²SCAN+rVV10 single point (24 atoms, 60 k-points): 37 s on 16 vCPUs (AMD EPYC).", "Together these used 14 vCPU-minutes."]}}